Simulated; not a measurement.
{"series": "Binding of NO₃⁻, to give M(II) with 3 × nitrate, at a net charge of −1", "what_changes": "the element M", "about": "These values are gathered from the members' own records, and the series may have further members that aren't given here. A pair of members is compared in the methods that have both. The methods disagree on it if two put it in opposite orders, each by more than any stated margin, and it's otherwise too close to tell if one is within that margin. Signs are counted likewise. A percentage is null where the mean size is within the margin. Agreement between methods doesn't show that they're right.", "quantities": [{"quantity": "log₁₀ K of binding, with 12 outer waters", "methods_and_checks": ["Single points in def2-TZVPD and SMD water, with any CCSD(T) in a local approximation (DLPNO) and near its basis limit, on B3LYP-D4's structures and vibrations of the lowest forms that a learned potential proposed, at 25 °C. Any CCSD(T) has ωB97M-V's outer waters. All methods share their arrangements, which scatter by about 6 kJ/mol a solute, so small differences between members may be chance. Against 553 binding constants that were measured, or follow from measured constants, ωB97M-V's values with 12 outer waters were 2.5 powers of ten off on average (50% of their mean size), with a mean error of +1.8. The other methods' average misses were: PBE0-D3(BJ) 3.3, r²SCAN-D4 2.9, CCSD(T) 2.5 (on 131). Between like-charged cases that differ only in the ion or the ligand, the 2741 changes were off by 67% of their measured mean size, and 92% of the 1754 of a power of ten or more had the right sign. Within one oxidation state, the 2708 changes were off by 67% of their measured mean size, and 92% of the 1736 of a power of ten or more had the right sign. The check of ωB97M-V, whose marks were 2 powers of ten, 50% and 85%, was missed."], "members": [{"member": "Co", "note": "[Co(NO₃)₂(H₂O)₃] + NO₃⁻ ⇌ [Co(NO₃)₃(H₂O)₃]⁻.", "ωB97M-V": 0.2, "PBE0-D3(BJ)": -0.5, "r²SCAN-D4": -0.2}, {"member": "Ni", "note": "[Ni(NO₃)₂(H₂O)₄] + NO₃⁻ ⇌ [Ni(NO₃)₃(H₂O)₃]⁻ + H₂O.", "ωB97M-V": -1.7, "PBE0-D3(BJ)": -1.5, "r²SCAN-D4": -1.0}, {"member": "Cu", "note": "[Cu(NO₃)₂(H₂O)₄] + NO₃⁻ ⇌ [Cu(NO₃)₃(H₂O)₃]⁻ + H₂O.", "ωB97M-V": 0.7, "PBE0-D3(BJ)": 0.5, "r²SCAN-D4": 1.6}, {"member": "Zn", "note": "[Zn(NO₃)₂(H₂O)₄] + NO₃⁻ ⇌ [Zn(NO₃)₃(H₂O)₃]⁻ + H₂O.", "ωB97M-V": -1.3, "PBE0-D3(BJ)": -0.6, "r²SCAN-D4": -0.8}], "agreement": {"margin": 0.5, "all methods": {"on_each_member's_sign": {"agree": 2, "disagree": 0, "too_close_to_tell": 2}, "on_each_pair's_order": {"agree": 3, "disagree": 0, "too_close_to_tell": 3}}, "PBE0-D3(BJ) against ωB97M-V": {"on_each_member's_sign": {"agree": 2, "disagree": 0, "too_close_to_tell": 2}, "on_each_pair's_order": {"agree": 3, "disagree": 0, "too_close_to_tell": 3}, "mean_difference": 0.0, "mean_absolute_difference_as_percent_of_the_mean_size": 46.2, "mean_absolute_difference_in_changes_between_members_as_percent_of_their_mean_size": 52.9}, "r²SCAN-D4 against ωB97M-V": {"on_each_member's_sign": {"agree": 3, "disagree": 0, "too_close_to_tell": 1}, "on_each_pair's_order": {"agree": 4, "disagree": 0, "too_close_to_tell": 2}, "mean_difference": 0.425, "mean_absolute_difference_as_percent_of_the_mean_size": 64.1, "mean_absolute_difference_in_changes_between_members_as_percent_of_their_mean_size": 47.1}}}, {"quantity": "log₁₀ K of binding, with no outer waters", "methods_and_checks": ["Single points in def2-TZVPD and SMD water, with any CCSD(T) in a local approximation (DLPNO) and near its basis limit, on B3LYP-D4's structures and vibrations of the lowest forms that a learned potential proposed, at 25 °C. Each species' form was chosen by ωB97M-V, allowing for outer waters, and so needn't be its lowest without them, or in another method. Against 553 binding constants that were measured, or follow from measured constants, ωB97M-V's values with no outer waters were 9.3 powers of ten off on average (185% of their mean size), with a mean error of +9.3. The other methods' average misses were: PBE0-D3(BJ) 10.0, r²SCAN-D4 10.1, LC-ωPBE-D3(BJ) 10.4, CCSD(T) 9.1 (on 188). Between like-charged cases that differ only in the ion or the ligand, the 2741 changes were off by 121% of their measured mean size, and 93% of the 1754 of a power of ten or more had the right sign. Within one oxidation state, the 2708 changes were off by 120% of their measured mean size, and 93% of the 1736 of a power of ten or more had the right sign. The check of ωB97M-V, whose marks were 2 powers of ten, 50% and 85%, was missed."], "members": [{"member": "Co", "note": "[Co(NO₃)₂(H₂O)₃] + NO₃⁻ ⇌ [Co(NO₃)₃(H₂O)₃]⁻.", "ωB97M-V": -0.6, "PBE0-D3(BJ)": -0.1, "r²SCAN-D4": -0.2, "LC-ωPBE-D3(BJ)": -1.3}, {"member": "Ni", "note": "[Ni(NO₃)₂(H₂O)₄] + NO₃⁻ ⇌ [Ni(NO₃)₃(H₂O)₃]⁻ + H₂O.", "ωB97M-V": -0.3, "PBE0-D3(BJ)": -0.4, "r²SCAN-D4": 0.6, "LC-ωPBE-D3(BJ)": -0.7}, {"member": "Cu", "note": "[Cu(NO₃)₂(H₂O)₄] + NO₃⁻ ⇌ [Cu(NO₃)₃(H₂O)₂]⁻ + 2 H₂O.", "ωB97M-V": 2.1, "PBE0-D3(BJ)": 2.0, "r²SCAN-D4": 3.2, "LC-ωPBE-D3(BJ)": 2.6}, {"member": "Zn", "note": "[Zn(NO₃)₂(H₂O)₄] + NO₃⁻ ⇌ [Zn(NO₃)₃(H₂O)₃]⁻ + H₂O.", "ωB97M-V": -0.3, "PBE0-D3(BJ)": -0.5, "r²SCAN-D4": 0.2, "LC-ωPBE-D3(BJ)": -0.8}], "agreement": {"margin": 0.5, "all methods": {"on_each_member's_sign": {"agree": 1, "disagree": 1, "too_close_to_tell": 2}, "on_each_pair's_order": {"agree": 3, "disagree": 0, "too_close_to_tell": 3}}, "PBE0-D3(BJ) against ωB97M-V": {"on_each_member's_sign": {"agree": 1, "disagree": 0, "too_close_to_tell": 3}, "on_each_pair's_order": {"agree": 3, "disagree": 0, "too_close_to_tell": 3}, "mean_difference": 0.025, "mean_absolute_difference_as_percent_of_the_mean_size": 27.3, "mean_absolute_difference_in_changes_between_members_as_percent_of_their_mean_size": 25.9}, "r²SCAN-D4 against ωB97M-V": {"on_each_member's_sign": {"agree": 1, "disagree": 0, "too_close_to_tell": 3}, "on_each_pair's_order": {"agree": 3, "disagree": 0, "too_close_to_tell": 3}, "mean_difference": 0.725, "mean_absolute_difference_as_percent_of_the_mean_size": 87.9, "mean_absolute_difference_in_changes_between_members_as_percent_of_their_mean_size": 30.9}, "LC-ωPBE-D3(BJ) against ωB97M-V": {"on_each_member's_sign": {"agree": 2, "disagree": 0, "too_close_to_tell": 2}, "on_each_pair's_order": {"agree": 3, "disagree": 0, "too_close_to_tell": 3}, "mean_difference": -0.275, "mean_absolute_difference_as_percent_of_the_mean_size": 63.6, "mean_absolute_difference_in_changes_between_members_as_percent_of_their_mean_size": 45.7}}}, {"quantity": "the product's shortest bond from the centre to that ligand, in Å", "methods_and_checks": ["B3LYP-D4 in C-PCM water, with no outer waters. Each species' form was chosen by ωB97M-V, allowing for outer waters, and so needn't be its lowest without them, or in another method."], "members": [{"member": "Co", "note": "In [Co(NO₃)₃(H₂O)₃]⁻.", "B3LYP-D4": 2.123}, {"member": "Ni", "note": "In [Ni(NO₃)₃(H₂O)₃]⁻.", "B3LYP-D4": 2.092}, {"member": "Cu", "note": "In [Cu(NO₃)₃(H₂O)₂]⁻.", "B3LYP-D4": 1.997}, {"member": "Zn", "note": "In [Zn(NO₃)₃(H₂O)₃]⁻.", "B3LYP-D4": 2.155}]}]}